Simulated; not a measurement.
{"formula": "C14H16O8S", "space_group": "P2_1", "property": "effective masses", "method": {"name": "r²SCAN+rVV10 without spin–orbit coupling or phonons, as the bare bands' conductivity masses, averaged over each edge's carriers at 300 K", "program": "The DFT code and BoltzTraP2 26.3.1"}, "notes": ["A carrier's mass is the harmonic mean over directions.", "The distance to the next band is the least at one k-point, among the states within 0.1 eV of the edge.", "Values are capped at 50 mₑ. A heavier mass is only rough, and the interpolation's noise can make it far too light.", "Coordinates of k are in the reciprocal axes of the conventional cell.", "The remaining notes are on the crystal's structure and ground state.", "In a crystal of molecules, the gap in r²SCAN+rVV10 was typically 35 to 45% narrower than by G₀W₀ in our tests."], "structure": {"cell": {"a": 5.319, "b": 10.854, "c": 12.792, "beta": 101.14}, "sites": [["C", "2a", 0.0312, 0, 0.1579], ["C", "2a", 0.0396, 0.1592, 0.0162], ["C", "2a", 0.1307, 0.8898, 0.6549], ["C", "2a", 0.1183, 0.8921, 0.2108], ["C", "2a", 0.1371, 0.384, 0.4113], ["C", "2a", 0.1415, 0.0448, 0.0748], ["C", "2a", 0.1704, 0.264, 0.4777], ["C", "2a", 0.2698, 0.156, 0.4237], ["C", "2a", 0.2774, 0.4429, 0.5861], ["C", "2a", 0.32, 0.8292, 0.1803], ["C", "2a", 0.3447, 0.9798, 0.0461], ["C", "2a", 0.3564, 0.3094, 0.5774], ["C", "2a", 0.399, 0.8021, 0.8038], ["C", "2a", 0.4354, 0.8724, 0.0987], ["H", "2a", 0.0285, 0.8556, 0.2733], ["H", "2a", 0.0685, 0.6614, 0.4615], ["H", "2a", 0.1278, 0.5484, 0.819], ["H", "2a", 0.0873, 0.2415, 0.0657], ["H", "2a", 0.1148, 0.1702, 0.9433], ["H", "2a", 0.169, 0.6556, 0.0056], ["H", "2a", 0.1361, 0.1318, 0.3509], ["H", "2a", 0.2838, 0.3941, 0.363], ["H", "2a", 0.2916, 0.0769, 0.4776], ["H", "2a", 0.3713, 0.763, 0.8789], ["H", "2a", 0.4292, 0.0134, 0.9809], ["H", "2a", 0.4072, 0.322, 0.9235], ["H", "2a", 0.4567, 0.1777, 0.4054], ["H", "2a", 0.4998, 0.8898, 0.8163], ["H", "2a", 0.5016, 0.737, 0.7624], ["H", "2a", 0.4448, 0.8053, 0.4344], ["O", "2a", 0.0709, 0.7418, 0.4946], ["O", "2a", 0.1443, 0.8207, 0.742], ["O", "2a", 0.1661, 0.483, 0.488], ["O", "2a", 0.2484, 0.6449, 0.3022], ["O", "2a", 0.3072, 0.9442, 0.6296], ["O", "2a", 0.3035, 0.5072, 0.6636], ["O", "2a", 0.3202, 0.2401, 0.6679], ["O", "2a", 0.4507, 0.1181, 0.8234], ["S", "2a", 0.4356, 0.6938, 0.2466]], "relaxed_in": "r²SCAN+rVV10", "starting_structure": "a measured one from the Crystallography Open Database"}, "values": {"electron_mass_mₑ": 4.2, "electron_masses_by_direction_mₑ": {"along a": 1.5, "along b": 28, "normal to the ab plane": "over 50"}, "electron_density_of_states_mass_mₑ": 6.2, "effective_density_of_conduction_states_at_300_K_per_cm3": 3.9e+20, "conduction_bottom_at": "zone-boundary point k = (0.5, 0, 0)", "distance_to_the_next_conduction_band_eV": 0.0, "hole_mass_mₑ": 4.0, "hole_masses_by_direction_mₑ": {"at 18° from [101]": 2.8, "along b": 3.1, "at 27° from [10−1]": 13}, "hole_density_of_states_mass_mₑ": 3.6, "effective_density_of_valence_states_at_300_K_per_cm3": 1.7e+20, "valence_top_at": "zone-boundary point k = (0.5, 0, −0.5)", "distance_to_the_next_valence_band_eV": 0.02}, "ground_state": {"method": "r²SCAN+rVV10", "program": "dft", "energy_above_hull_meV_per_atom": 237, "magnetic_order": "none"}, "notes_on_the_results": {"notes": ["The conduction band comes within 0.02 eV of its bottom at the zone-boundary point k = (0.5, 0, −0.5) too.", "Electrons, whose edge lies at the zone-boundary point k = (0.5, 0, 0): 1.49 mₑ along a, 27.5 along b and 290 normal to the ab plane, with a harmonic mean of 4.21. Their band comes within 0.02 eV of that edge at the zone-boundary point k = (0.5, 0, −0.5), where the gap counts as direct. Their density-of-states mass, with all bands and valleys, is 6.21 mₑ. At the edge's own wavevector, the next band lies 0.05 eV higher. Among the states within 0.1 eV of the edge, that vertical distance falls to zero.", "The remaining notes are on the crystal's structure and ground state.", "Its volume ends 6% smaller than in the measured structure from which it began. The calculation leaves out thermal and zero-point expansion."], "on_the_method": {"known_error": "We have no test on crystals of molecules or on bands as narrow as its electrons' and holes', whose masses depend strongly on the functional, and whose real carriers often hop as small polarons."}}, "run_times": {"this_property": ["r²SCAN+rVV10 single point with band energies, 5 runs (78 atoms, 16 k-points): from 62 s (bands at 30 k-points) to 8.7 min (bands at 320 k-points) on 16 vCPUs (Intel Xeon), summing to 29 min.", "BoltzTraP2, band interpolation and Boltzmann transport (78 atoms, 8 bands, 411 irreducible k-points): 4 s on 4 vCPUs (AMD EPYC).", "Together these used 7.7 vCPU-hours."]}}